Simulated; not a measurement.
{"material": "amorphous Hf₀.₇Mg₀.₃O₁.₄₆N₀.₁₆ on GaN", "family": "amorphous insulators on GaN and silicon carbide", "design": {"channel": "GaN", "host": "Hf", "guest": "Mg", "share": 0.3, "nitrogen": 0.1}, "what": "one cell of amorphous Hf₀.₇Mg₀.₃O₁.₄₆N₀.₁₆", "formula": "Hf28Mg12N6O59", "method": "Quenched from the melt with the learned potential PET-MAD, which also gave the vibrations, and relaxed with its cell in r²SCAN (our DFT code). The gap with vibrations is from one snapshot, so its difference from the gap at rest is noisy. A gap is at Γ. It passes over one filled level for every 20 anions, and up to as many empty ones that are spread over fewer than ten atoms. The optical permittivity is from r²SCAN in VASP.", "check_against_measurements": {"summary": "Barriers for holes were compared with 18 photoemission values from three groups, mostly of simple oxides on GaN. A change of insulator within one group's values was 0.63 eV off, against 1.03 eV for predicting no change, but among the metal oxides alone it was hardly better than predicting no change. Barriers for electrons failed the same check (1.6 eV off, no better than no change), and oxynitrides, the interface's own dipole and the other properties are unchecked.", "properties": {"barrier for holes": {"bar": "missed, with an error in a change of 0.63 eV, where 0.5 was allowed and predicting no change gives 1.03", "least_change_taken_as_resolved": "0.65 eV"}}, "failed": {"barrier for electrons": "an error in a change of 1.63 eV, against a bar of 0.50 and 1.60 for predicting no change"}}, "known_limit": "Against 12 measured cases on GaN and SiC, ten of this method's conduction edges were within about 0.8 eV, as often high as low. MgO's was about 3 eV too low, and that of an oxide of Al and Ti 1.5 eV too high. So a change in the barrier for electrons between insulators was no better than predicting none.", "caveats": ["By our own rule, a cell is partly crystallised if its cations' strongest Bragg peak is over half a perfect crystal's. Glassy ones have 0.15 to 0.4 of it, and some lie between.", "The hybrid's gaps of these glasses can miss those of real films by about 2 eV either way. Silica's is 9.9 eV against a measured 8.9 (Afanas'ev and Stesmans, 2000), and MgO's barriers on GaN are 2.3 eV for holes and 0.1 for electrons, against a measured 1.2 and 2.8 (Supardan and colleagues, 2019)."], "quench_ps": 14.4, "partly_crystallised": false, "density_g_cm3": 7.828, "optical_permittivity_zz": 4.063, "gap_ev": {"r2scan": 3.919, "hse06": 4.787, "dielectric_dependent_pbe0": 5.497, "dielectric_dependent_pbe0_with_vibrations": 5.339}, "cations": {"Hf": {"anions_around": 6.071, "median_bond_angstrom": 2.11}, "Mg": {"anions_around": 4.833, "median_bond_angstrom": 2.045}}, "largest_force_left_ev_angstrom": 0.05, "structure_from_learned_potential": {"lattice_angstrom": [[11.029, 0.0, 0.0], [0.0, 11.029, 0.0], [0.0, 0.0, 11.029]], "sites_fractional": [["Hf", 0.1506, 0.2946, 0.2221], ["O", 0.2097, 0.6909, 0.3407], ["O", 0.7021, 0.327, 0.7906], ["Hf", 0.2813, 0.8412, 0.2194], ["Mg", 0.4921, 0.7647, 0.9495], ["O", 0.9913, 0.0552, 0.769], ["O", 0.4765, 0.5303, 0.1865], ["Mg", 0.9692, 0.9012, 0.873], ["O", 0.3223, 0.9868, 0.8496], ["O", 0.1802, 0.1912, 0.8272], ["O", 0.7065, 0.6006, 0.21], ["O", 0.9534, 0.6518, 0.9106], ["O", 0.3364, 0.4825, 0.4869], ["O", 0.055, 0.285, 0.6231], ["Mg", 0.0102, 0.3748, 0.4718], ["Hf", 0.5061, 0.0236, 0.7845], ["Mg", 0.8237, 0.5751, 0.4596], ["O", 0.474, 0.2047, 0.755], ["Hf", 0.8125, 0.6787, 0.0793], ["Hf", 0.9573, 0.6703, 0.7122], ["O", 0.8078, 0.9712, 0.4623], ["Hf", 0.167, 0.6088, 0.5271], ["Hf", 0.3702, 0.103, 0.4155], ["Mg", 0.3345, 0.5433, 0.2984], ["O", 0.8104, 0.077, 0.9305], ["O", 0.2302, 0.9567, 0.6294], ["O", 0.4733, 0.8449, 0.7654], ["Hf", 0.6592, 0.5051, 0.8229], ["N", 0.9673, 0.3141, 0.8435], ["O", 0.5044, 0.1317, 0.2924], ["O", 0.5167, 0.4881, 0.678], ["O", 0.6301, 0.6867, 0.8242], ["Hf", 0.6844, 0.3357, 0.4221], ["Hf", 0.8538, 0.0126, 0.6424], ["O", 0.5652, 0.7499, 0.5584], ["Mg", 0.3868, 0.5585, 0.7913], ["O", 0.1866, 0.4709, 0.2232], ["N", 0.3103, 0.9346, 0.3802], ["O", 0.8571, 0.2868, 0.0446], ["Hf", 0.9683, 0.1626, 0.9517], ["Hf", 0.2835, 0.8242, 0.7426], ["O", 0.1239, 0.4843, 0.9381], ["Hf", 0.6795, 0.7887, 0.6887], ["Hf", 0.134, 0.3851, 0.7809], ["Hf", 0.8598, 0.3309, 0.6923], ["Mg", 0.7135, 0.2226, 0.9291], ["O", 0.8067, 0.6781, 0.6012], ["Hf", 0.9195, 0.4571, 0.9583], ["N", 0.743, 0.5169, 0.9894], ["O", 0.6426, 0.5166, 0.4458], ["Mg", 0.7784, 0.2004, 0.1813], ["Hf", 0.1425, 0.6688, 0.9557], ["Hf", 0.9952, 0.8971, 0.1504], ["Hf", 0.0581, 0.6163, 0.2538], ["O", 0.8688, 0.8517, 0.0211], ["O", 0.9101, 0.0625, 0.1889], ["O", 0.6664, 0.0514, 0.1661], ["O", 0.068, 0.9964, 0.9958], ["O", 0.1131, 0.2136, 0.0674], ["O", 0.6711, 0.9743, 0.7074], ["O", 0.9154, 0.7448, 0.2274], ["O", 0.8359, 0.3947, 0.5145], ["O", 0.4419, 0.681, 0.368], ["N", 0.0153, 0.5498, 0.4185], ["O", 0.5308, 0.2832, 0.4963], ["O", 0.0781, 0.7576, 0.5758], ["O", 0.3188, 0.3946, 0.7732], ["O", 0.0211, 0.0415, 0.5362], ["Hf", 0.4126, 0.3207, 0.6248], ["O", 0.523, 0.0181, 0.4942], ["O", 0.1119, 0.7918, 0.8199], ["Mg", 0.7175, 0.9506, 0.026], ["Mg", 0.4374, 0.3148, 0.9027], ["O", 0.7998, 0.1772, 0.6247], ["O", 0.8445, 0.512, 0.7628], ["O", 0.6456, 0.776, 0.0607], ["O", 0.3282, 0.0001, 0.1191], ["O", 0.3278, 0.6797, 0.6322], ["O", 0.4155, 0.7692, 0.1252], ["O", 0.5571, 0.0189, 0.954], ["O", 0.7719, 0.1743, 0.363], ["O", 0.507, 0.4774, 0.9273], ["O", 0.319, 0.6915, 0.8899], ["Hf", 0.6132, 0.4473, 0.1087], ["Hf", 0.2372, 0.0842, 0.9778], ["O", 0.0617, 0.9415, 0.3179], ["O", 0.2813, 0.2168, 0.3009], ["O", 0.3617, 0.2093, 0.0177], ["N", 0.1372, 0.7664, 0.1135], ["Hf", 0.1392, 0.1155, 0.6639], ["O", 0.5834, 0.267, 0.0403], ["Hf", 0.559, 0.7071, 0.222], ["Hf", 0.9424, 0.0797, 0.3696], ["Mg", 0.1435, 0.8974, 0.4756], ["Hf", 0.4925, 0.588, 0.5208], ["N", 0.0902, 0.5333, 0.6792], ["O", 0.8646, 0.8439, 0.7403], ["O", 0.0222, 0.2492, 0.3441], ["O", 0.6027, 0.8541, 0.3209], ["Hf", 0.4924, 0.1129, 0.1118], ["O", 0.6864, 0.3512, 0.2443], ["O", 0.9564, 0.5366, 0.1203], ["Mg", 0.4637, 0.8488, 0.4497], ["Hf", 0.6505, 0.0214, 0.3614], ["O", 0.2923, 0.1941, 0.5668]]}, "structure_after_r2scan": {"lattice_angstrom": [[11.007, -0.037, 0.116], [-0.037, 11.129, 0.219], [0.116, 0.219, 10.945]], "sites_fractional": [["Hf", 0.153, 0.294, 0.2198], ["O", 0.2149, 0.6853, 0.334], ["O", 0.706, 0.3268, 0.7959], ["Hf", 0.2792, 0.8381, 0.2161], ["Mg", 0.4926, 0.7637, 0.9453], ["O", 0.989, 0.0539, 0.7603], ["O", 0.4747, 0.533, 0.1831], ["Mg", 0.9751, 0.9056, 0.8679], ["O", 0.3257, 0.9874, 0.8434], ["O", 0.1909, 0.1922, 0.8182], ["O", 0.7031, 0.6017, 0.2047], ["O", 0.9524, 0.6546, 0.9102], ["O", 0.3484, 0.476, 0.5], ["O", 0.0589, 0.2969, 0.6255], ["Mg", 0.0135, 0.3754, 0.4665], ["Hf", 0.502, 0.0264, 0.77], ["Mg", 0.8287, 0.5726, 0.4706], ["O", 0.4834, 0.2087, 0.7569], ["Hf", 0.8157, 0.6792, 0.0747], ["Hf", 0.955, 0.6724, 0.7149], ["O", 0.8039, 0.9694, 0.4617], ["Hf", 0.1649, 0.6239, 0.5289], ["Hf", 0.3625, 0.093, 0.4204], ["Mg", 0.3353, 0.5405, 0.3012], ["O", 0.8047, 0.0902, 0.9408], ["O", 0.2253, 0.9664, 0.6254], ["O", 0.4761, 0.8451, 0.7616], ["Hf", 0.671, 0.5037, 0.8211], ["N", 0.9725, 0.3084, 0.8557], ["O", 0.4994, 0.124, 0.2972], ["O", 0.5226, 0.4929, 0.6831], ["O", 0.6223, 0.6812, 0.8264], ["Hf", 0.6957, 0.3282, 0.4279], ["Hf", 0.8538, 0.0132, 0.6384], ["O", 0.5706, 0.7432, 0.557], ["Mg", 0.402, 0.5496, 0.8101], ["O", 0.1859, 0.469, 0.2286], ["N", 0.3022, 0.9305, 0.3756], ["O", 0.8817, 0.2993, 0.0793], ["Hf", 0.9593, 0.166, 0.9831], ["Hf", 0.2854, 0.8305, 0.738], ["O", 0.1229, 0.4826, 0.943], ["Hf", 0.6746, 0.7894, 0.6899], ["Hf", 0.1367, 0.3888, 0.7861], ["Hf", 0.8662, 0.3237, 0.701], ["Mg", 0.6703, 0.1905, 0.9014], ["O", 0.7996, 0.6727, 0.6115], ["Hf", 0.9225, 0.4496, 0.9702], ["N", 0.7472, 0.517, 0.9898], ["O", 0.6559, 0.5121, 0.4448], ["Mg", 0.752, 0.2051, 0.1717], ["Hf", 0.1402, 0.6675, 0.9526], ["Hf", 0.9938, 0.8959, 0.1476], ["Hf", 0.0586, 0.6169, 0.2544], ["O", 0.8702, 0.8557, 0.0167], ["O", 0.9114, 0.0679, 0.1743], ["O", 0.6598, 0.039, 0.1696], ["O", 0.0699, 0.0009, 0.9929], ["O", 0.1264, 0.2106, 0.068], ["O", 0.673, 0.9745, 0.7081], ["O", 0.9134, 0.7433, 0.2257], ["O", 0.8421, 0.3922, 0.5204], ["O", 0.4443, 0.672, 0.368], ["N", 0.0165, 0.555, 0.4254], ["O", 0.5389, 0.2844, 0.5029], ["O", 0.0639, 0.7625, 0.57], ["O", 0.3223, 0.3963, 0.7767], ["O", 0.0192, 0.0541, 0.5252], ["Hf", 0.409, 0.3266, 0.618], ["O", 0.5092, 0.0065, 0.507], ["O", 0.1152, 0.7969, 0.8188], ["Mg", 0.7162, 0.9508, 0.0249], ["Mg", 0.4347, 0.3131, 0.8964], ["O", 0.7988, 0.1783, 0.6254], ["O", 0.8548, 0.5041, 0.7637], ["O", 0.6459, 0.7796, 0.0541], ["O", 0.3308, 0.9963, 0.1124], ["O", 0.3206, 0.7228, 0.5967], ["O", 0.4139, 0.7683, 0.1205], ["O", 0.5614, 0.0355, 0.9403], ["O", 0.7649, 0.168, 0.3564], ["O", 0.5149, 0.4647, 0.9317], ["O", 0.3192, 0.6861, 0.8812], ["Hf", 0.612, 0.4469, 0.1096], ["Hf", 0.2393, 0.0878, 0.972], ["O", 0.0531, 0.9417, 0.3138], ["O", 0.2782, 0.212, 0.3027], ["O", 0.3671, 0.2081, 0.0183], ["N", 0.1357, 0.7679, 0.1082], ["Hf", 0.1346, 0.1231, 0.6612], ["O", 0.5991, 0.2577, 0.0537], ["Hf", 0.5584, 0.7082, 0.2186], ["Hf", 0.9363, 0.0827, 0.3581], ["Mg", 0.1338, 0.9076, 0.4758], ["Hf", 0.5103, 0.582, 0.5162], ["N", 0.1023, 0.5477, 0.691], ["O", 0.8635, 0.8436, 0.739], ["O", 0.0194, 0.2508, 0.3409], ["O", 0.5915, 0.8505, 0.323], ["Hf", 0.4898, 0.1067, 0.1147], ["O", 0.6812, 0.355, 0.2516], ["O", 0.9599, 0.5434, 0.122], ["Mg", 0.4403, 0.832, 0.4643], ["Hf", 0.6408, 0.0111, 0.3671], ["O", 0.2947, 0.1982, 0.5657]]}, "run_times": ["r²SCAN and HSE06 on the channel's crystal in our DFT code (4 atoms): 11 s on 16 vCPUs (Intel Xeon).", "melt, quench and vibrations of the glass with PET-MAD, 6 runs (105 atoms): 1,005 to 2,029 s each on 4 vCPUs (AMD EPYC, Intel Xeon).", "r²SCAN relaxation of the glass in our DFT code, 6 runs (105 atoms): 197 to 789 s each on 16 vCPUs (Intel Xeon).", "levels of the glass in our DFT code, once with HSE06 and twice with dielectric-dependent PBE0, 6 runs (105 atoms): 624 to 1,485 s each on 16 vCPUs (Intel Xeon).", "melt and quench of the insulator on the channel with PET-MAD, 10 runs (289 atoms): 1,126 to 2,081 s each on 16 vCPUs (AMD EPYC).", "r²SCAN relaxation of the stack in our DFT code, 10 runs (379 atoms): 362 to 1,571 s each on 16 vCPUs (Intel Xeon)."]}